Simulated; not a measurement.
{"formula": "SnO2", "space_group": "P4_2/mnm", "property": "point defect", "of": {"defect": "interstitial H"}, "method": {"name": "r²SCAN supercell at one k-point, searched from several starting structures in PBEsol, corrected for its size, and set against HSE06's band edges, with the energies of the states that are stable or nearly so from a larger supercell of 144 atoms", "program": "VASP 6.6.1, with our DFT code for the band edges and the permittivity, and pydefect 0.10.1 for the correction", "known_error": "Hydrogen's levels were 0.07 eV from measured ones on average in eight semiconductors; formation energies were 0.5 eV off for Schottky and Frenkel pairs, nearly all in halides, and a like calculation of neutral oxygen vacancies was 0.8 eV off; those tests had no larger supercell."}, "notes": ["Charges from +1 to −1 were calculated, in a supercell of 72 atoms whose images lie 9.5 Å apart. There, at one mean-value k-point, away from Γ, VASP relaxed ten defect structures with PBEsol, and then, with r²SCAN, the best at each charge that the defect held. A relaxation stops, often at its first step in the second functional, once it is predicted to gain under 4 meV more in the first or 8 meV in the second, and that gain is counted. One that runs out of steps may have up to 50 meV left. The size correction (after Kumagai and Oba) uses a static permittivity of 9.6 to 11.9 by axis.", "The remaining notes are on the crystal's structure and ground state.", "The gap of an oxide of Zn, Cd, In or tetravalent Sn in r²SCAN is often half the real one."], "caution": "Some of these results are doubtful; see the notes after them.", "structure": {"cell": {"a": 4.76, "c": 3.201}, "sites": [["Sn", "2a", 0, 0, 0], ["O", "4f", 0.3059, 0.3059, 0]], "relaxed_in": "r²SCAN", "starting_structure": "a measured one from the Crystallography Open Database"}, "values": {"host_band_gap_eV": 2.84, "stable_charges": [1, 0], "transition_levels": [{"charges": "+1/0", "above_valence_band_eV": 2.81, "below_conduction_band_eV": 0.02, "kind": "shallow donor"}], "formation_energy_with_fermi_level_at_valence_band_top_eV": {"+1": -1.87, "0": 0.95}, "formation_energy_with_fermi_level_in_mid_gap_eV": -0.45, "growth_for_these_energies": {"favours_the_defect": "most", "chemical_potentials_from_elements_at_0_K_eV": {"H": -0.71}, "in_equilibrium_with": ["H₂ gas at 1000 K and 1 bar"]}}, "ground_state": {"method": "r²SCAN", "program": "our DFT code", "energy_above_hull_meV_per_atom": 0, "magnetic_order": "none"}, "notes_on_the_results": {"notes": ["Aligned by the mean electrostatic potential, HSE06's valence-band top lies 0.90 eV below r²SCAN's, and its conduction-band bottom 0.15 eV above r²SCAN's, whose gap is 1.80 eV with the supercell's settings. These values leave out spin–orbit coupling, which hardly changes the ground state's gap. Unless it is said below, a deep level stays put while those edges move, so its depth changes by that edge's shift.", "With r²SCAN, VASP also relaxed the states that are stable or nearly so in a larger supercell, of 144 atoms whose images lie 13.5 Å apart, and corrected them likewise. That changed their energies by 0.00 eV at +1. The results include those changes, while the structures and any other state's energy are the first cell's. Counting from the valence-band top, the first cell alone gave (+1/0) shallow, about 0.025 eV from the conduction-band bottom by a hydrogen-like model.", "The level (+1/0) is shallow: no deeper state of its electron was found by a search that began in PBEsol, and a hydrogen-like model with a calculated band mass of 0.22 free-electron masses binds it by roughly 0.025 eV.", "At a charge of +1, it has 1 O at 1.00 Å.", "H₂ is taken as no richer than at 1000 K and 1 bar, and all else is at 0 K. Steam and hydrogen's other gaseous compounds are counted only as solids at 0 K, so in a crystal that hydrogen reduces easily the true formation energy is higher. With the Fermi level less than 1.87 eV above the valence-band top its energy is below zero, so it would form until it had pushed the Fermi level back.", "Only the nearest neighbours are listed, so longer bonds may be left out. HSE06 often makes so wide a gap too narrow, by a few tenths of an eV or, in the widest, by over 2 eV, so levels may lie further from one edge or both than is given, and one just inside the true gap may be missed. The edges' error also passes into the formation energies of charged states, and of those with a shallow or localised carrier."]}, "run_times": {"this_property": ["Our DFT code, r²SCAN single point (6 atoms, 175 k-points): 2 s on 4 vCPUs (AMD EPYC).", "Our DFT code, HSE06 single point (6 atoms, 175 k-points): 9 s on 16 vCPUs (AMD EPYC).", "Our DFT code, r²SCAN single point with band energies (6 atoms, 250 k-points, bands at 4 k-points): 5 s on 4 vCPUs (AMD EPYC).", "Our DFT code, r²SCAN DFPT Γ-point phonons, permittivity and Born charges with their ground state (6 atoms, 192 k-points, further k-points of its own for the field's response): 4 s on one H100 GPU.", "pydefect, finite-size charge corrections, 11 runs: 2 to 3 s each on 4 vCPUs, summing to 24 s.", "Its runs, timed or not, include those on the perfect crystal, and any on an element, but not those behind its hull of competing phases."]}}